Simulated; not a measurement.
{"material": "amorphous W₆₄Y₃₆", "nominal_atomic_percent": {"W": 64.0, "Y": 36.0}, "how_its_cells_were_made": "The learned potential PET-MAD-S 1.6 cooled 6 melts of about 100 atoms (starting temperature 2500 to 2900 K) at 20 to 22 K/ps, with its pressure corrected to DFT's, to 45% of their starting temperature, and then to 300 K in a few ps. VASP, in r²SCAN at one k-point, without spin, then relaxed each glass's atoms and volume at 0 K. So fast a quench leaves more disorder than a real glass has, and the composition may really crystallise or unmix.", "caution": "Some of these results are doubtful; see the notes after them.", "cell": "Number 5 of 6. One cell's values scatter about the glass's.", "atoms_in_the_cell": {"W": 64, "Y": 36}, "structure": {"method": "A learned potential's quench, relaxed in r²SCAN by VASP.", "cubic_cell_side_angstrom": 12.985, "positions_angstrom": {"W": [[2.75, 7.37, 10.66], [6.31, 5.75, 8.33], [8.93, 12.02, 1.53], [4.15, 9.42, 11.58], [6.67, 1.28, 1.79], [1.72, 10.26, 10.44], [11.73, 1.27, 12.05], [4.88, 7.07, 5.33], [6.33, 5.83, 0.58], [8.48, 6.68, 12.11], [4.03, 7.07, 7.93], [10.03, 12.11, 11.86], [6.51, 10.14, 10.33], [3.87, 5.39, 12.33], [5.23, 3.39, 0.72], [4.88, 12.45, 2.47], [1.79, 1.33, 11.68], [4.16, 0.98, 0.4], [6.57, 1.56, 11.85], [12.79, 0.71, 3.45], [10.92, 2.44, 7.72], [9.06, 9.55, 11.97], [2.45, 3.37, 0.59], [10.49, 7.49, 10.06], [3.75, 9.34, 6.35], [6.42, 4.34, 11.23], [4.14, 4.84, 9.57], [11.24, 0.04, 1.42], [6.69, 8.53, 12.74], [0.28, 11.28, 2.1], [6.4, 8.39, 7.64], [11.65, 10.18, 11.06], [11.75, 1.83, 5.42], [5.9, 7.36, 2.73], [8.9, 1.18, 0.16], [5.62, 9.8, 2.21], [8.39, 5.17, 9.76], [1.89, 4.2, 10.83], [0.61, 12.73, 9.98], [11.11, 12.95, 9.59], [7.91, 3.57, 0.46], [10.75, 4.87, 8.63], [0.1, 3.39, 12.52], [3.63, 2.18, 2.65], [1.7, 6.11, 8.69], [7.75, 12.55, 10.43], [0.07, 11.93, 12.44], [0.16, 8.15, 10.23], [11.15, 10.27, 0.87], [9.03, 6.77, 7.77], [4.32, 7.82, 0.59], [5.99, 9.28, 4.83], [10.96, 7.88, 12.61], [4.19, 9.54, 9.07], [0.96, 1.06, 1.18], [4.14, 2.71, 11.28], [4.21, 11.29, 4.7], [2.45, 12.86, 3.13], [12.57, 2.67, 9.87], [12.82, 0.73, 7.61], [12.68, 5.53, 10.27], [1.8, 8.78, 8.06], [7.82, 7.96, 9.87], [5.56, 7.09, 10.67]], "Y": [[8.55, 9.04, 2.21], [12.1, 8.15, 3.05], [9.23, 10.38, 8.96], [5.42, 1.19, 5.01], [0.75, 3.78, 3.33], [1.84, 6.8, 5.53], [1.99, 1.51, 5.47], [12.31, 10.62, 8.04], [6.56, 4.06, 3.35], [8.2, 3.64, 6.85], [10.45, 4.52, 11.89], [6.53, 11.64, 12.97], [7.67, 6.48, 5.2], [2.97, 9.0, 3.21], [3.58, 5.49, 2.6], [9.13, 9.16, 5.87], [1.0, 8.99, 0.12], [0.96, 10.76, 5.11], [6.0, 2.22, 8.82], [9.16, 1.65, 3.65], [0.38, 4.02, 7.09], [4.3, 12.51, 10.53], [2.64, 11.84, 7.63], [2.58, 2.08, 8.75], [11.14, 3.06, 1.77], [7.37, 11.78, 4.13], [6.05, 11.52, 7.45], [12.03, 7.45, 7.23], [0.73, 6.02, 0.37], [9.29, 0.15, 7.07], [10.8, 11.5, 4.07], [9.15, 2.15, 10.14], [10.78, 4.92, 5.25], [4.16, 4.35, 6.28], [2.93, 11.32, 0.51], [9.24, 5.9, 1.93]]}}, "density": {"method": "The volume that VASP's r²SCAN gave after the learned potential's quench.", "known_error": "Against 31 measured amorphous metals it was 3% high on average, and its root-mean-square error in a change was 9%.", "g_per_cm3": 11.4}, "resistivity": {"method": "Calculated by the Kubo–Greenwood formula, in r²SCAN without spin, by our plane-wave PAW DFT code, at 500 eV on a shifted 3×3×3 mesh. The formula's delta function is broadened to a half-width of 0.1 eV at 1/e of its height. The conductivity is averaged over the axes. The structure is VASP's relaxed one, with no thermal motion, so the temperature enters only by the Fermi function. Spin–orbit coupling, localisation beyond the cell, and a real sample's impurities, voids and surfaces are left out.", "known_error": "It narrowly missed our bar on 93 measured amorphous metals with under 40% of Mn, Fe and Co. It was about 10% low on average, and the root-mean-square error of the logarithm was 26% (32% among films), against 53% for one constant. By a split made afterwards, the 71 that are based on transition metals give 21% against 28%, with 83% of clearly different pairs in the right order, where our bar is 85%. All ten that measure over 300 µΩ cm came out at 0.4 to 0.7 of that. Only one of the 93 held nitrogen, and none was a boride or phosphide of an early transition metal.", "cautions": ["Some of these results are doubtful; see the notes after them."], "at_300_k_microohm_cm": 185.0, "at_other_broadenings_microohm_cm": {"0.05 eV": 196.0, "0.2 eV": 173.0, "0.4 eV": 165.0}, "notes_on_the_results": {"cautions": ["In this cell, the program found no broadening at which the conductivity is level at 300 K.", "Among the checked alloys that were calculated at 100 to 200 µΩ cm, one constant did as well as this method (22%), so a small difference from another such alloy may not be real."]}}, "density_of_states": {"method": "Our sums over the same levels, in r²SCAN without spin, by our plane-wave PAW DFT code, each broadened by exp(−x²/s²) with s = 0.15 eV, and counting both spins.", "known_error": "It wasn't checked against measurements. A measured Sommerfeld coefficient is larger than the bare one, by the electrons' coupling to vibrations and spins.", "at_the_fermi_level_per_ev_and_atom": 0.91}, "notes_on_the_results": {"caution": ["Some or all of this alloy's cells have partly unmixed, into domains about as wide as a cell. So the values can depend on the cell's size, and needn't be a uniform glass's."]}, "run_times": ["r²SCAN ground state and Kubo–Greenwood sums in our DFT code (100 atoms): 414 s on 16 vCPUs (AMD EPYC)."]}